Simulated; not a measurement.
{"formula": "BiCu3S3", "space_group": "P2_12_12_1", "property": "the electronic and static permittivities, Born charges and optical vibrations at Γ", "method": {"name": "the dielectric response, starting from the crystal as relaxed in r²SCAN", "program": "our DFT code", "run_in": "r²SCAN", "as_run": ["Our DFT code calculated the response to a field and the vibrations at Γ by perturbation theory in r²SCAN, for the relaxed crystal. The k-mesh may be coarse for the vibrations. It wasn't refined further, since a small error in their forces would change the static permittivity by under 4%."], "by_quantity": ["birefringence: r²SCAN, of the electrons alone, at long wavelengths; in size", "refractive index: r²SCAN, of the electrons alone, at long wavelengths"], "in_general": "Perturbation theory gives the electronic permittivity and, except in most magnets, the Born charges. Where it can't take the ground state's functional, another stands in. Harmonic vibrations give the ions' part. Against measurements, r²SCAN's electronic permittivity was typically 5% off (HSE06's 2%), at worst 31% high or 66% low, and the top frequency 3%. Across 120 crystals, r²SCAN's static permittivity was typically 4% off below 20, and 21% above. Our DFT code gives the electrons' response and force constants. A repeat uses VASP. Our own scripts take slopes where runs give only forces or Berry phases, impose symmetry and sum rules, find the modes, and apply Gonze and Lee's formulas."}, "notes": ["Our DFT code calculated the response to a field and the vibrations at Γ by perturbation theory in r²SCAN, for the relaxed crystal. The k-mesh may be coarse for the vibrations. It wasn't refined further, since a small error in their forces would change the static permittivity by under 4%."], "caution": "Some of these results are doubtful; see the notes after them.", "structure": {"cell": {"a": 6.659, "b": 7.73, "c": 10.46}, "sites": [["Bi", "4a", 0.1232, 0.1961, 0.263], ["Cu", "4a", 0.0256, 0.5599, 0.5417], ["Cu", "4a", 0.0645, 0.1734, 0.5962], ["Cu", "4a", 0.1282, 0.3637, 0.9145], ["S", "4a", 0.0932, 0.8088, 0.4271], ["S", "4a", 0.1019, 0.8271, 0.0585], ["S", "4a", 0.118, 0.5514, 0.7491]], "relaxed_in": "r²SCAN", "starting_structure": "a measured one from the Crystallography Open Database"}, "values": {"electronic_permittivity": 10.29, "static_permittivity": 14.0, "refractive_index": 3.208, "birefringence": 0.221, "lowest_optical_vibration_at_Γ_in_cm⁻¹": 31, "highest_vibration_at_Γ_without_the_longitudinal_shift_in_cm⁻¹": 346, "highest_vibration_at_Γ_with_the_longitudinal_shift_in_cm⁻¹": 346}, "notes_on_the_results": {"notes": ["Electronic permittivity ε∞, with the ions held: 10.07 along a, 9.68 along b and 11.11 along c, with a mean of 10.29. Well below the gap and above the vibrations, the mean gives a refractive index of 3.208, and the birefringence is 0.221. In r²SCAN, whose gaps are usually too narrow, the least direct gap is only 1.14 eV, and spin–orbit coupling is left out, so the index and the figures that follow from it may be far off.", "Born charges in e, as means over directions, with their range over an element's sites: Bi +3.27, Cu +0.58 to +0.62, S −1.82 to −1.62.", "Static permittivity, with the ions free and the cell held: 12.9 along a, 13.1 along b and 15.9 along c, with a mean of 14.0. Of the 3.69 that the ions add to the mean, 0.42 comes from the vibration at 37 cm⁻¹ (kinetic energy 74% Cu and 17% S). The polar vibrations' mean frequency, weighted by what each adds and taken over inverse squares, is 81 cm⁻¹.", "Optical vibrations at Γ, without the longitudinal shift, run from 31 to 346 cm⁻¹, and number 81. The lowest one's kinetic energy is 59% Bi, 26% Cu and 15% S, and the highest one's 86% S and 14% Cu. With the field that a long polar wave brings, the highest frequency in any direction is 346 cm⁻¹."], "on_the_method": {"caveats": ["In r²SCAN, whose gaps are usually too narrow, the least direct gap is only 1.14 eV, and spin–orbit coupling is left out, so the index and the figures that follow from it may be far off."]}}, "run_times": {"this_calculation": ["Our DFT code, r²SCAN DFPT Γ-point phonons, permittivity and Born charges with their ground state (28 atoms, 54 k-points, 54-point k-mesh for the density and further k-points of its own for the field's response): 6.0 min on 16 vCPUs (AMD EPYC)."]}}